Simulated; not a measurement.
{"formula": "GaNbO4", "space_group": "I-4", "property": "electric field gradients and quadrupole couplings", "method": {"name": "r²SCAN+rVV10", "program": "dft", "known_error": "In our tests on 74 crystals, 83 quadrupole couplings of various elements lay typically 10% from the measured ones, and within 25% four times in five, though small ones can be far off."}, "notes": ["The gradients are for atoms at rest. Vzz is the tensor's principal value of largest size. A coupling is the size of eQVzz/h, for the isotope's tabulated quadrupole moment Q (Stone, IAEA, INDC(NDS)-0833, 2021).", "The remaining notes are on the crystal's structure and ground state.", "In a wide-gap oxide of Ti, V, Nb, Ta, Mo or W, the gap in r²SCAN+rVV10 is typically 0 to 15% below the measured edge of absorption, by our tests."], "caution": "The crystal's structure or ground state is in some doubt; see the notes after the results.", "values": {"sites": {"Ga": {"Vzz_1e21_V_per_m2": -0.019, "asymmetry": 0.0, "Vzz_axis": "along c", "isotope": "69Ga", "quadrupole_coupling_size_MHz": 0.08, "highest_NQR_line_MHz": 0.04}, "Nb": {"Vzz_1e21_V_per_m2": -0.52, "asymmetry": 0.0, "isotope": "93Nb", "quadrupole_coupling_size_MHz": 4.0, "highest_NQR_line_MHz": 0.666}, "O": {"Vzz_1e21_V_per_m2": 5.93, "asymmetry": 0.09, "isotope": "17O", "quadrupole_coupling_size_MHz": 3.67, "highest_NQR_line_MHz": 1.1}}}, "structure": {"cell": {"a": 5.783, "c": 8.394}, "sites": [["Ga", "2a", 0, 0, 0], ["Nb", "2c", 0, 0.5, 0.25], ["O", "8g", 0.0657, 0.2484, 0.1245]], "relaxed_in": "r²SCAN+rVV10", "starting_structure": "a calculated one from the Alexandria database"}, "ground_state": {"method": "r²SCAN+rVV10", "program": "dft", "energy_above_hull_meV_per_atom": 209, "magnetic_order": "none"}, "notes_on_the_results": {"notes": ["By Löwdin's projections, Ga's p orbital along the axis of Vzz holds 0.39 electrons, and the two across it 0.39 each on average. These counts move charge from anions to cations, so they compare only between sites with like neighbours, and to about 0.03 electron. In our tests an imbalance of under 0.2 electron followed the gradient poorly.", "The remaining notes are on the crystal's structure and ground state.", "The crystal lies 209 meV per atom above another structure of this formula, one built by analogy with a form of InNbO₄, in space group P2/c.", "Another structure of this formula, one from the Materials Project in space group C2/m, lies 188 meV per atom below the crystal."]}, "run_times": {"this_property": ["r²SCAN+rVV10 single point with electric field gradients (6 atoms, 300 k-points): 11 s on 4 vCPUs (AMD EPYC).", "r²SCAN+rVV10 single point (6 atoms, 300 k-points): 13 s on 4 vCPUs (AMD EPYC).", "Together these used 96 vCPU-seconds."]}}